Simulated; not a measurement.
{"step": "cyclo[C(CH2CH3)(O)CHCHCHCH]* → CH3CH2C(O)CHCHCHCH*", "face": "Ni(111)", "about": "Part of a network of reactions for the thermal atomic layer deposition of Ni on itself. The slab was cut from the crystal at rev-vdW-DF2's lattice (a = 3.497 Å), and is 6.1 Å thick, with its lowest 50% of atoms held. It's a magnet in rev-vdW-DF2, with up to 0.7 μB on an atom, and the learned potentials that proposed its structures take no spin. In rev-vdW-DF2's tests of this slab with Cl, CO and an adatom, a finer k-mesh than the energies' moved an energy of adsorption by up to 0.01 eV (0.8%), a wider cell (where the site was the same) by 0.007 eV (0.4%), and more held layers by 0.01 eV (0.6%), where the percentages are of those energies' mean size. r²SCAN+rVV10 makes the clean slab a stronger magnet than rev-vdW-DF2 does (0.81 μB an atom against 0.65), and can stand apart on it: counted from CH₄ and H₂, it puts a C atom 0.48 eV higher, against at most 0.13 on the pure metals without spin.", "method": "Plane-wave PAW DFT in our DFT code. rev-vdW-DF2 made the structures and vibrations, from starts that learned potentials proposed, and r²SCAN+rVV10, optB88-vdW and RPBE are single points on those structures. optB88-vdW is close kin to rev-vdW-DF2, so their agreement shows little, and RPBE has no dispersion, so it binds large fragments too weakly. A star marks what is adsorbed. Each fragment is alone in its cell on a clean face, where a film that grows is crowded and rough. Energies are electronic, with no zero-point energy unless they say so. The slab is Ni64, with its lowest 32 atoms held, in a cell of 0.85 nm² by 25 Å, with a dipole correction. Its k-mesh is 2×2 shifted for structures and 3×3 shifted for energies, which are extrapolated from a Gaussian smearing of 0.2 eV. Each energy had a search for lower electronic states. rev-vdW-DF2's also tested for a magnet, and the other methods have spin only where it found one. Wavenumbers are with the slab held still, so by the reduced mass the stretch of a bond to one of its atoms is too low, by up to about half where that atom is much the lighter. Reactants and products are each at their lowest found, and apart, from runs that aren't among those timed here. Atoms count as bonded within 1.22 times the sum of their covalent radii plus 0.1 Å, and hollows of different stacking aren't told apart.", "search": "The learned potential PET-MAD began 18 scans and 40 guesses with the bonds half made, and refined the lowest, which it also tried at 24 other places. Another learned potential climbed from 32 copies of the lowest tops. DFT tried 3 of the lowest paths, and a lower one may exist. Moves between sites and conformers are taken to be faster than the step. One calculator jumped between all these structures, which is the likely cause of any warning on its trajectory's energy.", "known_errors": ["Against 15 barriers of small molecules on Ru, Rh, Ir and NiAl, derived from measurements (three are those of functionals that match molecular beams, one of them RPBE), the mean absolute error was 0.41 eV (46% of the mean size) in rev-vdW-DF2, 0.50 (55%) in r²SCAN+rVV10, 0.35 (39%) in optB88-vdW and 0.16 (18%) in RPBE. On average rev-vdW-DF2 put the 7 from the gas 0.56 eV (77%) too low, the 5 splittings on the surface 0.29 eV (31%) too low and the 3 recombinations 0.28 eV (22%) too high. In rev-vdW-DF2, 29 differences between them of over 0.2 eV (0.87 on average) were 58% off, and 86% had the right sign. So rev-vdW-DF2 missed our pass mark (0.2 eV and 25%, with differences under 50% off and 85% right in sign). RPBE met it. Trends between faces are barely tested. No measured case had a halogen, a precursor or a large ligand, or was on Mo or a silicide.", "A random 162 steps were searched again on PET-MAD alone, about three times as hard and from another seed. In rev-vdW-DF2 its top was over 0.1 eV lower (about 14% of a typical barrier) in 24, and that much higher in 11. Only 10 of the lower ones were converged saddles that lead to the products, and those were at most 0.5 eV lower.", "As a test of the program alone, VASP made r²SCAN+rVV10 single points on the same structures for 1099 steps of smaller fragments without spin. Its barriers differed from our DFT code's by a mean 0.004 eV (0.6% of their mean size), and by at most 0.03."], "outcome": "The top is a saddle that was converged on DFT's forces, with a negative curvature along its mode. DFT relaxations from its two sides gave the structures before and after it. Those could stop at 0.05 eV/Å, so either may be a shelf and no true minimum.", "top_above_the_reactants_eV": {"rev-vdW-DF2": 0.53, "r²SCAN+rVV10": 0.47, "optB88-vdW": 0.59, "RPBE": 0.73, "range": "0.26 eV, 45% of their mean size (0.12 eV without RPBE)"}, "reaction_energy_eV": {"rev-vdW-DF2": -0.26, "r²SCAN+rVV10": -0.34, "optB88-vdW": -0.23, "RPBE": -0.07, "range": "0.27 eV, 120% of their mean size (0.11 eV without RPBE)", "signs": "agree"}, "rates": {"about": "By transition-state theory, at kT/h over the highest in free energy of the top and the two sides, with no tunnelling, diffusion or count of equivalent paths. Where two fragments meet, a constant is per site, and is to be multiplied by both coverages. The adsorbate's atoms vibrate harmonically on a rigid slab, with imaginary modes and those under 50 cm⁻¹ raised to that, which understates the entropy of what is loosely bound.", "°C": [200, 300, 400], "forward": {"rev-vdW-DF2_zero_point_change_to_the_top_eV": -0.07, "rev-vdW-DF2_prefactor_over_the_top_at_300_°C_per_s": "7.2e+12", "log10_rate_constant_per_s": {"rev-vdW-DF2": [7.9, 8.8, 9.5], "r²SCAN+rVV10": [8.5, 9.3, 9.9], "optB88-vdW": [7.3, 8.3, 9.1], "RPBE": [5.8, 7.1, 8.0], "range": [2.7, 2.2, 1.9], "range_without_RPBE": [1.2, 1.0, 0.8]}}, "backward": {"rev-vdW-DF2_zero_point_change_to_the_top_eV": 0.02, "rev-vdW-DF2_prefactor_over_the_top_at_300_°C_per_s": "2.0e+12", "log10_rate_constant_per_s": {"rev-vdW-DF2": [3.6, 5.1, 6.2], "r²SCAN+rVV10": [3.4, 5.0, 6.0], "optB88-vdW": [3.3, 4.9, 6.0], "RPBE": [3.6, 5.1, 6.2], "range": [0.3, 0.2, 0.2], "range_without_RPBE": [0.3, 0.2, 0.2]}}}, "in_rev-vdW-DF2": {"apart": {"cyclo[C(CH2CH3)(O)CHCHCHCH]*": "O to 2 Ni; C to 1 Ni (×4)", "CH3CH2C(O)CHCHCHCH*": "C to 3 Ni; C to 1 Ni (×4); O to 1 Ni"}, "along_the_path": {"before": {"eV_against_the_top_on_the_structures_mesh": -0.52, "parting_C8–C10_Å": 1.54, "bonded": "O to 3 Ni; C to 1 Ni (×4)"}, "top": {"eV_against_the_top_on_the_structures_mesh": 0.0, "parting_C8–C10_Å": 1.99, "bonded": "C to 1 Ni (×4); O to 2 Ni; C to 3 Ni"}, "after": {"eV_against_the_top_on_the_structures_mesh": -0.45, "parting_C8–C10_Å": 2.62, "bonded": "C to 1 Ni (×4); O to 2 Ni; C to 3 Ni"}}, "at_the_top": {"bonds_to_the_slab_Å": {"C8–Ni(s)": [2.24], "O9–Ni(s)": [1.97, 1.99], "C10–Ni(s)": [1.96, 2.14, 2.17], "C12–Ni(s)": [1.97], "C14–Ni(s)": [2.14], "C16–Ni(s)": [2.03]}, "own_bonds_Å": {"C1–C5": 1.53, "C5–C8": 1.53, "C8–O9": 1.4, "C10–C12": 1.45, "C12–C14": 1.46, "C8–C16": 1.5, "C14–C16": 1.42}, "bader_charge_e": -0.87, "bader_charges_e": {"C1": 0.03, "C5": 0.06, "C8": 0.47, "O9": -1.02, "C10": -0.32, "C12": -0.1, "C14": -0.1, "C16": -0.11}, "work_function_eV": {"clean": 5.33, "with_it": 4.04}, "d_band_centre_of_the_bonded_atoms_when_clean_eV": -1.46, "moment_of_the_cell_μB": {"clean": 41.45, "with_it": 40.48}, "largest_move_of_a_slab_atom_Å": 0.19, "wavenumbers_cm-1": "273i 85 98 114 135 176 205 249 280 319 341 433 445 485 530 550 588 724 745 756 771 801 850 890 931 946 1006 1026 1045 1058 1070 1114 1122 1243 1276 1301 1320 1363 1379 1418 1436 1447 2865 2908 2936 2978 2998 3021 3033 3035 3072", "structure_Å": "C1 0.00 0.00 3.52; H2 0.14 0.37 4.55; H3 -0.44 0.81 2.92; H4 0.99 -0.22 3.10; C5 -0.88 -1.25 3.53; H6 -1.84 -1.06 4.02; H7 -0.38 -2.05 4.09; C8 -1.14 -1.84 2.14; O9 0.09 -2.10 1.52; C10 -2.56 -0.56 1.57; H11 -2.43 0.41 2.08; C12 -3.70 -1.35 1.99; H13 -4.51 -0.91 2.57; C14 -3.41 -2.78 2.11; H15 -4.15 -3.47 2.50; C16 -2.02 -3.06 2.08; H17 -1.61 -3.98 2.50; Ni(s) -1.44 -1.10 0.04; Ni(s) 1.06 -1.15 0.08; Ni(s) -0.14 -3.36 0.03; Ni(s) -3.96 -1.13 0.05; Ni(s) -2.67 0.99 0.05; Ni(s) -2.67 -3.35 0.18"}}, "run_times": ["a search for a fragment's poses with the learned potential PET-MAD (81 atoms): 580 s on 16 vCPUs (AMD EPYC).", "a search for a step's saddles with the learned potential PET-MAD (81 atoms): 1,460 s on 16 vCPUs (Intel Xeon).", "rev-vdW-DF2 search for a saddle and its ends in our DFT code, with the learned potential PET-MAD choosing the steps (81 atoms): 1,641 s on 16 vCPUs (Intel Xeon).", "rev-vdW-DF2 relaxation of a slab in our DFT code (64 atoms): 78 s on 16 vCPUs (AMD EPYC).", "rev-vdW-DF2 single point on a slab in our DFT code, with a search for lower electronic states, 3 runs (64 to 81 atoms): 123 to 237 s each on 16 vCPUs (AMD EPYC).", "r²SCAN+rVV10 single point on a slab in our DFT code, with a search for lower electronic states, 2 runs (64 to 81 atoms): 651 to 859 s each on 16 vCPUs (AMD EPYC).", "optB88-vdW single point on a slab in our DFT code, with a search for lower electronic states, 2 runs (64 to 81 atoms): 186 to 463 s each on 16 vCPUs (AMD EPYC, Intel Xeon).", "RPBE single point on a slab in our DFT code, with a search for lower electronic states, 2 runs (64 to 81 atoms): 187 to 430 s each on 16 vCPUs (Intel Xeon).", "searches for saddles and their ends with a learned potential, and not DFT (81 atoms): 16 s on one shared H100.", "rev-vdW-DF2 force constants of an adsorbate by finite differences in our DFT code, 3 runs (81 atoms): 755 to 2,291 s each on 16 vCPUs (AMD EPYC, Intel Xeon)."]}